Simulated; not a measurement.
{"material": "Zn₀.₁₈₇₅Mg₀.₈₁₂₅S/Ge on Ge(110)", "family": "junctions between semiconductors of different families", "design": {"substrate": "Ge", "face": "110", "first": "Zn0.1875Mg0.8125S", "second": "Ge"}, "junction": "Zn₀.₁₈₇₅Mg₀.₈₁₂₅S/Ge on Ge(110)", "substrate": "Ge", "face": "110", "method": "VASP. Each layer is strained to the substrate's lattice and relaxed in r²SCAN+rVV10. Its band edges are HSE06's, plus the shift that spin–orbit coupling gives the valence edge in r²SCAN. A superlattice of the two, relaxed in r²SCAN, lines them up. An alloy's conduction edge is the centre of its lowest unfolded valley. Its valence edge comes from the centre of its cell's three top levels, split again by the standard three-band formula, with its parents' calculated splitting under this strain and the cell's own strength of spin–orbit coupling.", "check_against_measurements": {"summary": "Against 14 measured junctions between families, the barrier for holes missed by 0.38 eV on average and by up to 0.75. Ten have germanium or its tin alloy as one side, six of them from one laboratory, and all ten steps came out too large in size. Only two join a III–V to a II–VI, and both came out about 0.2 eV too small. The other two, with silicon and copper chloride, came out 0.6 eV too small, and silicon-rich layers were left out of these rules after that was seen. Ten were measured on (001), where the offset depends on the interface's make-up, and all were calculated on (110). Barriers for electrons missed by 0.34 on average, their changes were no better than predicting none, and the gaps weren't scored.", "properties": {"barrier for holes": {"bar": "missed, with values 0.38 eV off on average against a bar of 0.34, though its error in a change is 0.17 where predicting no change has 0.49", "least_change_taken_as_resolved": "0.65 eV"}}, "failed": {"barrier for electrons": "an error in a change of 0.34 eV, against a bar of 0.17 and 0.33 for predicting no change"}}, "limits": "The atoms are at rest and the interfaces abrupt. Each layer is taken as coherent and uniform, whether or not it could be grown so. This method's gaps are mostly too small, by up to about 0.3 eV in cubic III–V compounds, 0.5 in cubic II–VI ones and 0.9 in ZnO, so it can close a narrow gap that is really open. Real interfaces between families mix and dope each other, which is left out. Against the centre of the top levels in cells of 256 atoms, in r²SCAN without spin–orbit coupling, an alloy's valence edge was mostly within 0.04 eV, but up to 0.12 too low in alloys of very unlike anions, whose highest, partly localised level lay up to 0.18 above it. The small cell also mixes the valleys, so the conduction edge can lie 0.3 eV above the cell's lowest level, and is then uncertain by about 0.1.", "definition": "A barrier is the step in energy that a carrier meets in passing from the first layer into the second, as the mean of the superlattice's two interfaces. For electrons it is the second layer's conduction edge less the first's, and for holes the first layer's valence edge less the second's.", "barriers_eV": {"HSE06": {"electrons": -0.414, "holes": -2.892}, "HSE06 with spin–orbit coupling": {"electrons": -0.414, "holes": -2.979}}, "alignment_as_calculated": "of type I, with both carriers in the second layer, though its smaller barrier is near enough to zero for the method's error to change the type", "first_layer": {"material": "Zn0.1875Mg0.8125S", "cell": "one special quasirandom structure of 32 atoms", "unstrained_a_by_Vegards_law_A": 5.595, "mean_strain_in_plane_percent": 0.98, "strain_along_growth_axis_percent": -0.72, "mean_tensile_stress_in_plane_GPa": 1.1, "mean_bond_lengths_A": {"Mg–S": 2.449, "Zn–S": 2.365}, "band_gap_eV": {"HSE06": 4.118, "HSE06 with spin–orbit coupling": 4.11}, "HSE06_valleys_above_conduction_edge_eV": {"Γ": [0.0], "X": [0.55, 0.55, 0.53], "Δ": [0.74, 0.74, 0.72], "L": [1.6, 1.6, 1.69, 1.69]}, "splitting_of_top_two_valence_bands_from_its_parents_under_this_strain_eV": 0.075, "small_cells_own_highest_level_above_the_valence_edge_eV": -0.008, "structure_before_relaxing": {"cell_A": [[7.99, 0.0, 0.0], [0.0, 11.3, 0.0], [0.0, 0.0, 7.866]], "symbols": ["Zn", "S", "Mg", "S", "Mg", "S", "Mg", "S", "Zn", "S", "Mg", "S", "Mg", "S", "Mg", "S", "Mg", "S", "Mg", "S", "Mg", "S", "Mg", "S", "Zn", "S", "Mg", "S", "Mg", "S", "Mg", "S"], "positions_A": [[0.0, 0.0, 0.983], [0.0, 1.412, 2.95], [1.998, 2.825, 2.95], [1.998, 4.238, 0.983], [0.0, 0.0, 4.916], [0.0, 1.412, 6.883], [1.998, 2.825, 6.883], [1.998, 4.238, 4.916], [0.0, 5.65, 0.983], [0.0, 7.062, 2.95], [1.998, 8.475, 2.95], [1.998, 9.888, 0.983], [0.0, 5.65, 4.916], [0.0, 7.062, 6.883], [1.998, 8.475, 6.883], [1.998, 9.888, 4.916], [3.995, 0.0, 0.983], [3.995, 1.412, 2.95], [5.993, 2.825, 2.95], [5.993, 4.238, 0.983], [3.995, 0.0, 4.916], [3.995, 1.412, 6.883], [5.993, 2.825, 6.883], [5.993, 4.238, 4.916], [3.995, 5.65, 0.983], [3.995, 7.062, 2.95], [5.993, 8.475, 2.95], [5.993, 9.888, 0.983], [3.995, 5.65, 4.916], [3.995, 7.062, 6.883], [5.993, 8.475, 6.883], [5.993, 9.888, 4.916]]}, "structure_after_relaxing": {"cell_A": [[7.99, 0.0, 0.0], [0.0, 11.3, 0.0], [0.0, 0.0, 7.855]], "symbols": ["Zn", "S", "Mg", "S", "Mg", "S", "Mg", "S", "Zn", "S", "Mg", "S", "Mg", "S", "Mg", "S", "Mg", "S", "Mg", "S", "Mg", "S", "Mg", "S", "Zn", "S", "Mg", "S", "Mg", "S", "Mg", "S"], "positions_A": [[0.0, 0.001, 0.982], [-0.0, 1.392, 2.887], [1.993, 2.843, 2.91], [1.997, 4.354, 0.982], [-0.0, -0.018, 4.91], [0.0, 1.392, 6.932], [1.993, 2.843, 6.909], [1.992, 4.231, 4.91], [-0.0, 5.653, 0.982], [0.0, 7.018, 2.894], [1.993, 8.445, 2.91], [1.94, 9.944, 0.982], [-0.0, 5.631, 4.91], [-0.0, 7.018, 6.925], [1.993, 8.445, 6.909], [2.0, 9.855, 4.91], [3.995, -0.008, 0.982], [3.995, 1.437, 2.939], [5.998, 2.843, 2.91], [5.993, 4.354, 0.982], [3.995, -0.015, 4.91], [3.995, 1.437, 6.88], [5.998, 2.843, 6.909], [5.998, 4.231, 4.91], [3.995, 5.651, 0.982], [3.995, 7.029, 2.888], [5.998, 8.445, 2.91], [6.051, 9.944, 0.982], [3.995, 5.632, 4.91], [3.995, 7.029, 6.931], [5.997, 8.444, 6.909], [5.99, 9.855, 4.91]]}}, "second_layer": {"material": "Ge", "cell": "four atoms", "unstrained_a_by_Vegards_law_A": 5.65, "mean_strain_in_plane_percent": 0.0, "strain_along_growth_axis_percent": -0.0, "mean_tensile_stress_in_plane_GPa": -0.1, "mean_bond_lengths_A": {"Ge–Ge": 2.447}, "band_gap_eV": {"HSE06": 0.812, "HSE06 with spin–orbit coupling": 0.716}, "HSE06_valleys_above_conduction_edge_eV": {"L": [-0.0, -0.0, 0.0, 0.0], "Γ": [0.09], "Δ": [0.24, 0.24, 0.24], "X": [0.44, 0.44, 0.44]}, "r2SCAN_splitting_of_top_two_valence_bands_eV": 0.0, "structure_before_relaxing": {"cell_A": [[3.995, 0.0, 0.0], [0.0, 5.65, 0.0], [0.0, 0.0, 3.995]], "symbols": ["Ge", "Ge", "Ge", "Ge"], "positions_A": [[0.0, 0.0, 0.999], [0.0, 1.412, 2.996], [1.998, 2.825, 2.996], [1.998, 4.238, 0.999]]}, "structure_after_relaxing": {"cell_A": [[3.995, 0.0, 0.0], [0.0, 5.65, 0.0], [0.0, 0.0, 3.995]], "symbols": ["Ge", "Ge", "Ge", "Ge"], "positions_A": [[0.0, 0.0, 0.999], [0.0, 1.412, 2.996], [1.998, 2.825, 2.996], [1.998, 4.238, 0.999]]}}, "superlattice_before_relaxing": {"cell_A": [[7.99, 0.0, 0.0], [0.0, 11.3, 0.0], [0.0, 0.0, 31.691]], "symbols": ["Zn", "S", "Mg", "S", "Mg", "S", "Mg", "S", "Zn", "S", "Mg", "S", "Mg", "S", "Mg", "S", "Mg", "S", "Mg", "S", "Mg", "S", "Mg", "S", "Zn", "S", "Mg", "S", "Mg", "S", "Mg", "S", "Zn", "S", "Mg", "S", "Mg", "S", "Mg", "S", "Zn", "S", "Mg", "S", "Mg", "S", "Mg", "S", "Mg", "S", "Mg", "S", "Mg", "S", "Mg", "S", "Zn", "S", "Mg", "S", "Mg", "S", "Mg", "S", "Ge", "Ge", "Ge", "Ge", "Ge", "Ge", "Ge", "Ge", "Ge", "Ge", "Ge", "Ge", "Ge", "Ge", "Ge", "Ge", "Ge", "Ge", "Ge", "Ge", "Ge", "Ge", "Ge", "Ge", "Ge", "Ge", "Ge", "Ge", "Ge", "Ge", "Ge", "Ge", "Ge", "Ge", "Ge", "Ge", "Ge", "Ge", "Ge", "Ge", "Ge", "Ge", "Ge", "Ge", "Ge", "Ge", "Ge", "Ge", "Ge", "Ge", "Ge", "Ge", "Ge", "Ge", "Ge", "Ge", "Ge", "Ge", "Ge", "Ge", "Ge", "Ge", "Ge", "Ge"], "positions_A": [[0.0, 0.001, 0.982], [7.99, 1.392, 2.887], [1.993, 2.843, 2.91], [1.997, 4.354, 0.982], [0.0, 11.282, 4.91], [0.0, 1.392, 6.932], [1.993, 2.843, 6.909], [1.992, 4.231, 4.91], [0.0, 5.653, 0.982], [0.0, 7.018, 2.894], [1.993, 8.445, 2.91], [1.94, 9.944, 0.982], [7.99, 5.631, 4.91], [7.99, 7.018, 6.925], [1.993, 8.445, 6.909], [2.0, 9.855, 4.91], [3.995, 11.292, 0.982], [3.995, 1.437, 2.939], [5.998, 2.843, 2.91], [5.993, 4.354, 0.982], [3.995, 11.285, 4.91], [3.995, 1.437, 6.88], [5.998, 2.843, 6.909], [5.998, 4.231, 4.91], [3.995, 5.651, 0.982], [3.995, 7.029, 2.888], [5.998, 8.445, 2.91], [6.051, 9.944, 0.982], [3.995, 5.632, 4.91], [3.995, 7.029, 6.931], [5.997, 8.444, 6.909], [5.99, 9.855, 4.91], [0.0, 0.001, 8.837], [7.99, 1.392, 10.742], [1.993, 2.843, 10.765], [1.997, 4.354, 8.837], [0.0, 11.282, 12.765], [0.0, 1.392, 14.787], [1.993, 2.843, 14.764], [1.992, 4.231, 12.765], [0.0, 5.653, 8.837], [0.0, 7.018, 10.749], [1.993, 8.445, 10.765], [1.94, 9.944, 8.837], [7.99, 5.631, 12.765], [7.99, 7.018, 14.78], [1.993, 8.445, 14.765], [2.0, 9.855, 12.765], [3.995, 11.292, 8.837], [3.995, 1.437, 10.795], [5.998, 2.843, 10.765], [5.993, 4.354, 8.837], [3.995, 11.285, 12.765], [3.995, 1.437, 14.735], [5.998, 2.843, 14.764], [5.998, 4.231, 12.765], [3.995, 5.651, 8.837], [3.995, 7.029, 10.743], [5.998, 8.445, 10.765], [6.051, 9.944, 8.837], [3.995, 5.632, 12.765], [3.995, 7.029, 14.786], [5.997, 8.444, 14.765], [5.99, 9.855, 12.765], [7.99, 0.0, 16.709], [7.99, 1.412, 18.707], [1.998, 2.825, 18.707], [1.998, 4.238, 16.709], [7.99, 0.0, 20.704], [7.99, 1.412, 22.702], [1.998, 2.825, 22.702], [1.998, 4.238, 20.704], [7.99, 0.0, 24.7], [7.99, 1.412, 26.697], [1.998, 2.825, 26.697], [1.998, 4.238, 24.7], [7.99, 0.0, 28.695], [7.99, 1.412, 30.692], [1.998, 2.825, 30.692], [1.998, 4.238, 28.695], [7.99, 5.65, 16.709], [7.99, 7.062, 18.707], [1.998, 8.475, 18.707], [1.998, 9.888, 16.709], [7.99, 5.65, 20.704], [7.99, 7.062, 22.702], [1.998, 8.475, 22.702], [1.998, 9.888, 20.704], [7.99, 5.65, 24.7], [7.99, 7.062, 26.697], [1.998, 8.475, 26.697], [1.998, 9.888, 24.7], [7.99, 5.65, 28.695], [7.99, 7.062, 30.692], [1.998, 8.475, 30.692], [1.998, 9.888, 28.695], [3.995, 0.0, 16.709], [3.995, 1.412, 18.707], [5.993, 2.825, 18.707], [5.993, 4.238, 16.709], [3.995, 0.0, 20.704], [3.995, 1.412, 22.702], [5.993, 2.825, 22.702], [5.993, 4.238, 20.704], [3.995, 0.0, 24.7], [3.995, 1.412, 26.697], [5.993, 2.825, 26.697], [5.993, 4.238, 24.7], [3.995, 0.0, 28.695], [3.995, 1.412, 30.692], [5.993, 2.825, 30.692], [5.993, 4.238, 28.695], [3.995, 5.65, 16.709], [3.995, 7.062, 18.707], [5.993, 8.475, 18.707], [5.993, 9.888, 16.709], [3.995, 5.65, 20.704], [3.995, 7.062, 22.702], [5.993, 8.475, 22.702], [5.993, 9.888, 20.704], [3.995, 5.65, 24.7], [3.995, 7.062, 26.697], [5.993, 8.475, 26.697], [5.993, 9.888, 24.7], [3.995, 5.65, 28.695], [3.995, 7.062, 30.692], [5.993, 8.475, 30.692], [5.993, 9.888, 28.695]]}, "superlattice_after_relaxing": {"cell_A": [[7.99, 0.0, 0.0], [0.0, 11.3, 0.0], [0.0, 0.0, 31.691]], "symbols": ["Zn", "S", "Mg", "S", "Mg", "S", "Mg", "S", "Zn", "S", "Mg", "S", "Mg", "S", "Mg", "S", "Mg", "S", "Mg", "S", "Mg", "S", "Mg", "S", "Zn", "S", "Mg", "S", "Mg", "S", "Mg", "S", "Zn", "S", "Mg", "S", "Mg", "S", "Mg", "S", "Zn", "S", "Mg", "S", "Mg", "S", "Mg", "S", "Mg", "S", "Mg", "S", "Mg", "S", "Mg", "S", "Zn", "S", "Mg", "S", "Mg", "S", "Mg", "S", "Ge", "Ge", "Ge", "Ge", "Ge", "Ge", "Ge", "Ge", "Ge", "Ge", "Ge", "Ge", "Ge", "Ge", "Ge", "Ge", "Ge", "Ge", "Ge", "Ge", "Ge", "Ge", "Ge", "Ge", "Ge", "Ge", "Ge", "Ge", "Ge", "Ge", "Ge", "Ge", "Ge", "Ge", "Ge", "Ge", "Ge", "Ge", "Ge", "Ge", "Ge", "Ge", "Ge", "Ge", "Ge", "Ge", "Ge", "Ge", "Ge", "Ge", "Ge", "Ge", "Ge", "Ge", "Ge", "Ge", "Ge", "Ge", "Ge", "Ge", "Ge", "Ge", "Ge", "Ge"], "positions_A": [[0.0, -0.039, 0.937], [7.99, 1.188, 2.962], [1.989, 2.606, 2.875], [1.998, 4.204, 0.966], [0.0, 11.044, 4.927], [0.0, 1.161, 6.927], [1.989, 2.597, 6.863], [1.996, 3.998, 4.876], [0.0, 5.59, 0.929], [0.0, 6.798, 2.964], [1.979, 8.203, 2.9], [1.917, 9.781, 0.987], [7.99, 5.379, 4.931], [7.99, 6.786, 6.922], [1.984, 8.211, 6.864], [2.0, 9.636, 4.881], [3.995, 11.126, 1.042], [3.995, 1.225, 3.017], [6.001, 2.606, 2.875], [5.993, 4.204, 0.966], [3.995, 11.053, 4.946], [3.995, 1.207, 6.899], [6.001, 2.597, 6.863], [5.994, 3.998, 4.876], [3.995, 5.596, 0.94], [3.995, 6.83, 2.963], [6.012, 8.203, 2.9], [6.073, 9.781, 0.987], [3.995, 5.393, 4.929], [3.995, 6.81, 6.926], [6.007, 8.211, 6.864], [5.991, 9.636, 4.881], [0.0, -0.241, 8.815], [7.99, 1.151, 10.716], [1.989, 2.585, 10.698], [1.999, 4.109, 8.789], [-0.0, 11.017, 12.708], [-0.0, 1.196, 14.705], [1.996, 2.632, 14.687], [1.995, 3.991, 12.673], [0.0, 5.406, 8.819], [0.0, 6.767, 10.735], [1.983, 8.19, 10.688], [1.942, 9.709, 8.787], [7.99, 5.37, 12.742], [7.99, 6.862, 14.721], [1.999, 8.291, 14.682], [1.999, 9.628, 12.65], [3.995, 11.056, 8.84], [3.995, 1.196, 10.8], [6.001, 2.585, 10.698], [5.992, 4.109, 8.788], [3.995, 11.02, 12.748], [3.995, 1.202, 14.731], [5.995, 2.632, 14.687], [5.996, 3.991, 12.673], [3.995, 5.414, 8.816], [3.995, 6.793, 10.722], [6.008, 8.19, 10.688], [6.048, 9.709, 8.787], [3.995, 5.372, 12.721], [3.995, 6.855, 14.711], [5.991, 8.291, 14.682], [5.992, 9.628, 12.65], [7.99, 0.079, 16.839], [7.99, 1.682, 18.708], [1.997, 3.095, 18.746], [1.996, 4.335, 16.648], [7.99, 0.247, 20.706], [7.99, 1.664, 22.71], [1.997, 3.079, 22.746], [1.997, 4.485, 20.749], [7.99, 0.251, 24.71], [7.99, 1.653, 26.714], [2.0, 3.064, 26.743], [1.997, 4.487, 24.747], [7.99, 0.262, 28.725], [7.99, 1.543, 30.804], [2.001, 2.958, 30.641], [1.993, 4.5, 28.732], [7.99, 5.731, 16.843], [7.99, 7.332, 18.711], [1.997, 8.743, 18.746], [1.999, 9.986, 16.65], [7.99, 5.897, 20.706], [7.99, 7.313, 22.708], [1.997, 8.726, 22.747], [1.998, 10.134, 20.75], [7.99, 5.902, 24.708], [7.99, 7.322, 26.699], [2.001, 8.728, 26.746], [1.999, 10.14, 24.744], [7.99, 5.912, 28.687], [7.99, 7.147, 30.782], [1.986, 8.57, 30.641], [2.002, 10.15, 28.75], [3.995, 0.08, 16.849], [3.995, 1.683, 18.713], [5.993, 3.095, 18.746], [5.994, 4.335, 16.648], [3.995, 0.248, 20.708], [3.995, 1.667, 22.708], [5.993, 3.079, 22.746], [5.993, 4.485, 20.749], [3.995, 0.252, 24.703], [3.995, 1.647, 26.706], [5.99, 3.064, 26.743], [5.993, 4.487, 24.747], [3.995, 0.28, 28.731], [3.995, 1.556, 30.814], [5.99, 2.958, 30.641], [5.998, 4.5, 28.732], [3.995, 5.729, 16.839], [3.995, 7.331, 18.708], [5.993, 8.743, 18.746], [5.991, 9.986, 16.65], [3.995, 5.897, 20.706], [3.995, 7.313, 22.711], [5.993, 8.726, 22.747], [5.992, 10.134, 20.75], [3.995, 5.9, 24.712], [3.995, 7.31, 26.711], [5.989, 8.728, 26.746], [5.991, 10.14, 24.744], [3.995, 5.911, 28.714], [3.995, 7.17, 30.807], [6.004, 8.57, 30.641], [5.988, 10.15, 28.75]]}, "run_times": ["r²SCAN+rVV10 relaxation of a strained layer in VASP, 2 runs (4 to 32 atoms): 65 to 1,855 s each on 16 vCPUs (Intel Xeon).", "r²SCAN and HSE06 levels of a strained layer in VASP, 2 runs (4 to 32 atoms): 246 to 851 s each on 16 vCPUs (Intel Xeon).", "r²SCAN levels of a strained layer, without and with spin–orbit coupling, in VASP, 2 runs (4 to 32 atoms): 62 to 337 s each on 16 vCPUs (AMD EPYC, Intel Xeon).", "r²SCAN relaxation of the superlattice in VASP (128 atoms): 6,844 s on 60 vCPUs (Intel Xeon)."]}